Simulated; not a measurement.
{"material": "amorphous La₂Si₂O₇", "defect": "Fe in place of Si", "method": "These results are calculated by density functional theory, in the hybrid HSE06 unless a key names another functional. The film is modelled by 6 periodic cells, with no surface, which were chosen from 8 for a low energy, a wide gap and few dangling bonds. First the learned potential PET-MAD-S 1.6 quenched them from the melt at about 70 K/ps, with springs to keep hot anions from pairing. r²SCAN then aged each by keeping whichever of over 100 local disturbances lowered it, and r²SCAN+rVV10 relaxed it to zero stress. Plain r²SCAN then relaxed its atoms once more. Each site is a random Si atom of a cell. The film only relaxes about the defect, and isn't melted or annealed with it, so an impurity that was there during growth may be bonded otherwise. Our plane-wave PAW DFT code relaxed each charge at fixed volume and spin, first in r²SCAN (500 eV) from distorted starts and from the neighbouring charges' structures, and then in HSE06 (450 eV) from the best of those, at Γ. Spin–orbit coupling and zero-point motion are left out. Charged cells have Kumagai and Oba's correction, and vertical levels that of Gake et al., both in our own code, with the film's dielectric constants from perturbation theory in r²SCAN, at Γ in one to three of its cells.", "known_error": "In our tests, mostly on vacancies, H and main-group guests in oxides and nitrides, a site's thermodynamic level in HSE06 moved by 0.05 eV in VASP at the same structures (root mean square), by 0.2 in a cell four times as large, and by 0.2 with 60% more starts, which moved a mean of six sites by 0.1. Most hardly moved, and a few by 1 eV or more. Those starts moved HSE06's vertical levels by 0.4 eV, and formation energies in both HSE06 and r²SCAN by 0.2, apart from two sites in Si₃N₄. Where we compared them, HSE06's gaps of such cells lay from about 1.5 eV under measured ones (SiO₂ and AlN) to about 1 over (Nb₂O₅), so whether a level near an edge is in a real film's gap isn't settled.", "check_against_measurements": "In HSE06, eleven vertical levels in amorphous oxides were 0.9 eV from measured absorption, photoemission and detrapping energies (root mean square), which misses our bar of 0.6, though an absorption also has the attraction that these leave out. The error in a change was 1.2 eV, against 2.1 for predicting none. HSE06's thermodynamic levels in two silicate glasses failed against redox potentials in melts: under 80% of pairs were in order, and changes were worse than predicting none. A melt compensates each charge and these cells don't, and the errors follow the defect's charge, by about 1 eV for each unit.", "definitions": "A level is the Fermi level at which two relaxed charges are equal in energy, whatever barrier lies between them. A vertical level keeps the atoms of its first charge, and has no attraction between electron and hole. Each method's edges are its own highest filled and lowest empty levels of the same cell with nothing added. They can be tail states, and they and the film's own traps can lie on the miscoordinated atoms that a fast quench leaves. U is the level at which a charge gains an electron less that at which it loses one. It is given only at sites where every carrier is on or beside the defect, and the spin on the Fe changes in both steps with no bond between anions made or broken, so its mean needn't be the difference of the mean levels. A carrier counts as spread if under about half of it lies in a sphere of 15 atoms' volume. So small a cell can't hold a shallow, hydrogen-like state. A state with no unpaired electron is spin-restricted. Each method has its own state of each charge, which is the lowest that it found, except that one with a spread carrier has to be 0.7 eV lower to count, and one with a carrier trapped elsewhere 0.5 eV. Charges that weren't tried can be lower, as the film itself can trap further carriers. A bond is any contact within 0.45 Å of the covalent radii's sum that no third atom bridges at over 80°. Formation energies have the Fermi level at the method's own valence edge, and exchange atoms with bcc Fe and Si. They leave out what the glass itself gained, where undoing the defect shows a gain. If the Fe held all the change, its formal valence would be the charge plus 4. An atom's spin or share is that in its Voronoi cell.", "charges_tried": ["+1", "0", "−1", "−2", "−3"], "site": "4 of 6", "place_angstrom": [1.75, 8.6, 10.66], "bonds_of_the_Si_that_was_there_in_r2scan": "O at 1.60, O at 1.60, O at 1.63, O at 1.65 Å", "the_host_cells_atoms_by_number_of_bonds_in_r2scan": {"La": {"7": 9, "8": 11}, "O": {"2": 6, "3": 37, "4": 27}, "Si": {"4": 20}}, "structure_before_relaxing_made_from_the_r2scan_host": {"lattice_angstrom": [[11.594, 0.433, 0.045], [0.423, 11.785, 0.27], [0.039, 0.266, 11.547]], "positions_angstrom": {"La1": [11.69, 1.93, 10.13], "La2": [5.4, 6.69, 3.81], "La3": [5.54, 3.78, 9.03], "La4": [1.68, 7.11, 2.46], "La5": [2.42, 5.55, 10.55], "La6": [10.77, 10.12, 4.49], "La7": [8.14, 5.8, 6.64], "La8": [7.86, 1.91, 0.59], "La9": [6.94, 9.87, 1.71], "La10": [2.31, 8.51, 5.87], "La11": [8.22, 9.17, 9.61], "La12": [11.23, 7.42, 8.13], "La13": [4.3, 11.31, -0.35], "La14": [8.88, 5.69, 10.52], "La15": [5.72, 9.76, 6.34], "La16": [11.24, 1.86, 6.17], "La17": [9.52, 6.13, 2.95], "La18": [7.69, 0.69, 6.08], "La19": [2.5, 3.75, 3.77], "La20": [3.79, 1.37, 6.9], "O21": [11.83, 5.57, 4.06], "O22": [1.17, 5.06, 8.59], "O23": [5.04, 6.18, 0.65], "O24": [7.42, 1.89, 9.53], "O25": [5.51, 12.78, 9.32], "O26": [6.96, 2.61, 4.5], "O27": [6.04, 2.8, 6.89], "O28": [5.96, 5.86, 8.06], "O29": [0.39, 9.15, 11.38], "O30": [3.55, 8.46, 3.29], "O31": [6.94, 7.68, 5.48], "O32": [5.33, 1.5, 0.43], "O33": [8.02, 8.3, 3.1], "O34": [1.81, 0.94, 11.66], "O35": [9.4, 1.95, 4.73], "O36": [0.67, 3.67, 10.91], "O37": [2.05, 1.39, 5.09], "O38": [5.17, 3.83, 1.8], "O39": [0.91, 8.43, 4.11], "O40": [6.08, 4.99, 5.26], "O41": [8.93, 7.01, 8.53], "O42": [1.37, 4.0, 6.07], "O43": [10.89, 7.77, 1.8], "O44": [10.59, 5.49, 6.58], "O45": [0.71, 11.15, 8.43], "O46": [10.34, 11.55, 6.72], "O47": [8.82, 4.54, 4.57], "O48": [3.11, 2.29, 1.72], "O49": [8.54, 3.02, 2.39], "O50": [0.53, 2.5, 1.81], "O51": [6.31, 8.57, 8.31], "O52": [4.29, 7.69, 7.0], "O53": [1.46, 4.9, 1.29], "O54": [5.73, 9.53, 3.85], "O55": [9.49, 2.04, 7.83], "O56": [4.49, 10.74, 1.95], "O57": [4.0, 3.8, 10.99], "O58": [3.32, 5.77, 3.69], "O59": [3.26, 3.56, 8.01], "O60": [9.45, 9.68, 0.51], "O61": [6.91, 4.52, 11.41], "O62": [11.02, 10.83, 2.35], "O63": [8.01, 4.22, 8.55], "O64": [0.96, 11.17, 5.2], "O65": [8.16, 10.04, 5.28], "O66": [7.0, 11.34, 10.95], "O67": [2.44, 0.51, 9.03], "O68": [9.53, 3.19, 10.31], "O69": [7.12, 7.39, 10.9], "O70": [3.52, 10.73, 4.56], "O71": [10.12, 7.74, 10.82], "O72": [5.87, 11.94, 6.24], "O73": [5.31, 8.88, 0.04], "O74": [7.66, 11.35, 8.43], "O75": [1.63, 0.33, 2.7], "O76": [1.45, 7.59, 9.46], "O77": [4.32, 2.97, 4.97], "O78": [2.56, 7.76, 11.76], "O79": [3.18, 10.48, 7.41], "O80": [0.26, 9.03, 6.87], "O81": [9.88, 0.77, 11.46], "O82": [1.09, 6.57, 6.18], "O83": [2.54, 9.91, 10.04], "O84": [10.27, 9.83, 8.85], "O85": [8.49, 11.58, 1.96], "O86": [7.05, 5.7, 2.22], "O87": [4.61, 7.21, 9.77], "O88": [10.37, 4.9, 1.03], "O89": [0.79, 2.45, 7.99], "O90": [9.53, 7.72, 5.08], "Si91": [0.27, 3.86, 0.87], "Si92": [10.62, 8.49, 0.39], "Si93": [7.01, 12.23, 9.6], "Si94": [9.93, 11.14, 1.26], "Si95": [1.67, 3.8, 7.73], "Si96": [8.14, 8.49, 4.73], "Si97": [11.13, 10.62, 7.77], "Si98": [2.35, 10.9, 8.71], "Si99": [4.25, 9.9, 3.3], "Si100": [8.48, 3.08, 3.99], "Si101": [5.8, 3.42, 5.39], "Si102": [5.27, 7.3, 8.23], "Si103": [6.13, 5.0, 1.11], "Si104": [5.52, 7.63, 11.11], "Si105": [1.83, 0.02, 4.26], "Si106": [8.7, 2.83, 8.96], "Si107": [11.91, 5.7, 5.68], "Si108": [1.73, 1.4, 1.53], "Si109": [4.41, 2.76, 0.8], "Fe110": [1.75, 8.6, 10.66]}}, "gap_in_hse06_ev": 5.71, "gap_in_r2scan_ev": 4.49, "levels": [{"charges": "+1/0", "above_valence_edge_in_hse06_ev": 1.47, "below_conduction_edge_in_hse06_ev": 4.24, "above_valence_edge_in_r2scan_ev": 0.36}, {"charges": "0/−1", "above_valence_edge_in_hse06_ev": 1.72, "below_conduction_edge_in_hse06_ev": 3.99, "above_valence_edge_in_r2scan_ev": 1.47}, {"charges": "−1/−2", "above_valence_edge_in_hse06_ev": 3.69, "below_conduction_edge_in_hse06_ev": 2.02, "above_valence_edge_in_r2scan_ev": 3.03}, {"charges": "−2/−3", "above_valence_edge_in_hse06_ev": 5.1, "below_conduction_edge_in_hse06_ev": 0.61, "above_valence_edge_in_r2scan_ev": 4.0}], "vertical_levels": [{"from_charge": "+1", "to_charge": "0", "above_valence_edge_in_hse06_ev": 4.36, "below_conduction_edge_in_hse06_ev": 1.35}, {"from_charge": "0", "to_charge": "−1", "above_valence_edge_in_hse06_ev": 3.23, "below_conduction_edge_in_hse06_ev": 2.48}, {"from_charge": "−1", "to_charge": "0", "above_valence_edge_in_hse06_ev": 0.46, "below_conduction_edge_in_hse06_ev": 5.25}, {"from_charge": "−1", "to_charge": "−2", "above_valence_edge_in_hse06_ev": 5.89, "below_conduction_edge_in_hse06_ev": -0.17, "notes_on_hse06": ["Here it lies within the conduction band."]}, {"from_charge": "−2", "to_charge": "−1", "above_valence_edge_in_hse06_ev": 1.79, "below_conduction_edge_in_hse06_ev": 3.92}, {"from_charge": "−3", "to_charge": "−2", "above_valence_edge_in_hse06_ev": 3.82, "below_conduction_edge_in_hse06_ev": 1.89}], "u_by_charge_in_hse06_ev": {"−1": 1.97, "−2": 1.41}, "states_in_hse06": [{"charge": "+1", "unpaired_electrons": 5, "carriers": "on or beside the defect", "lowest_of_the_charges_tried_at_fermi_levels": "below 1.47 eV", "formation_energy_in_r2scan_ev": 5.28, "correction_included_in_hse06_ev": 0.11, "bonds_of_the_added_Fe": "O at 1.79, O at 1.86, O at 1.90, O at 1.99 Å", "new_bonds_between_anions": ["O23–O78 at 1.44 Å"], "atoms_with_most_spin": [{"atom": "Fe110", "spin": 4.18}, {"atom": "O76", "spin": 0.29, "from_the_added_atom_angstrom": 1.8, "bonds": "Fe at 1.79, La at 2.30, La at 2.42 Å"}, {"atom": "O29", "spin": 0.15, "from_the_added_atom_angstrom": 1.9, "bonds": "Si at 1.64, Fe at 1.90, La at 2.57 Å"}, {"atom": "O83", "spin": 0.14, "from_the_added_atom_angstrom": 1.9, "bonds": "Si at 1.64, Fe at 1.86, La at 2.52 Å"}], "other_minima": [{"uncorrected_energy_over_this_in_hse06_ev": 0.84, "unpaired_electrons": 3}, {"uncorrected_energy_over_this_in_hse06_ev": 0.87, "unpaired_electrons": 3}, {"uncorrected_energy_over_this_in_hse06_ev": 1.41, "unpaired_electrons": 1}, {"uncorrected_energy_over_this_in_hse06_ev": 1.58, "unpaired_electrons": 5}, {"uncorrected_energy_over_this_in_hse06_ev": 1.71, "unpaired_electrons": 5}], "unpaired_electrons_tried_in_either_method": [1, 3, 5], "starts": {"HSE06": 10, "r²SCAN": 18}, "largest_force_ev_per_angstrom": 0.014, "relaxed_positions_of_atoms_that_moved_over_0.15_angstrom": {"La1": [11.78, 1.78, 10.01], "La2": [5.43, 6.5, 3.54], "La5": [2.19, 5.03, 10.41], "La7": [8.0, 6.19, 6.79], "La8": [8.1, 1.48, 0.09], "La9": [6.82, 10.19, 1.8], "La12": [11.33, 7.45, 8.29], "La14": [8.99, 5.58, 10.57], "La16": [10.97, 2.09, 5.76], "La17": [9.62, 6.02, 3.17], "La18": [7.64, 0.55, 6.03], "O21": [11.95, 5.75, 4.07], "O22": [0.61, 4.77, 8.61], "O23": [4.78, 6.87, 0.84], "O24": [7.39, 1.9, 9.15], "O26": [6.99, 2.59, 4.68], "O27": [5.84, 2.92, 6.98], "O28": [5.72, 5.87, 8.13], "O29": [0.96, 8.43, 11.81], "O30": [3.75, 8.37, 3.59], "O31": [6.68, 7.81, 5.31], "O32": [5.31, 1.35, 0.53], "O33": [7.63, 8.37, 2.93], "O34": [1.9, 1.13, 11.62], "O35": [9.12, 1.27, 4.23], "O36": [0.46, 3.49, 11.0], "O38": [5.39, 3.69, 1.88], "O40": [6.29, 5.02, 5.25], "O42": [1.1, 3.96, 6.05], "O43": [10.8, 7.55, 1.9], "O44": [10.43, 5.82, 6.37], "O45": [0.78, 10.96, 8.61], "O46": [10.37, 11.67, 6.88], "O47": [9.41, 3.84, 4.27], "O49": [7.9, 2.79, 2.26], "O50": [0.58, 2.54, 1.95], "O51": [6.54, 8.4, 8.18], "O52": [4.22, 7.9, 7.19], "O53": [1.26, 4.95, 1.15], "O54": [5.69, 10.11, 3.88], "O55": [9.08, 2.38, 7.17], "O56": [4.23, 10.43, 1.82], "O57": [4.17, 3.78, 11.06], "O58": [3.35, 5.7, 3.5], "O59": [2.87, 3.54, 8.18], "O60": [9.94, 9.51, 0.31], "O61": [7.29, 4.1, 11.57], "O62": [11.27, 10.61, 2.33], "O63": [7.95, 4.38, 8.58], "O64": [0.74, 11.41, 5.03], "O65": [8.11, 10.08, 5.13], "O66": [7.39, 11.62, 10.93], "O68": [9.6, 2.91, 9.87], "O69": [7.15, 7.15, 10.96], "O70": [3.28, 10.68, 4.53], "O71": [10.46, 7.47, 10.8], "O73": [5.88, 9.14, -0.21], "O74": [7.54, 11.16, 8.37], "O76": [1.8, 7.1, 9.49], "O77": [4.34, 3.14, 4.96], "O78": [3.41, 7.36, 12.15], "O79": [3.17, 10.62, 7.3], "O81": [10.22, 0.59, 11.41], "O82": [1.21, 6.52, 6.34], "O83": [2.91, 9.95, 9.94], "O85": [8.8, 11.39, 1.79], "O86": [7.34, 5.41, 2.31], "O87": [4.68, 7.53, 9.86], "O88": [10.19, 4.67, 1.16], "O89": [0.53, 2.23, 7.76], "O90": [9.24, 7.74, 4.87], "Si91": [0.13, 3.8, 0.94], "Si92": [10.94, 8.18, 0.43], "Si94": [10.25, 10.91, 1.18], "Si95": [1.31, 3.65, 7.7], "Si96": [7.9, 8.58, 4.53], "Si100": [8.41, 2.67, 3.84], "Si103": [6.97, 4.03, 1.61], "Si104": [5.71, 7.82, 11.12], "Si106": [8.63, 2.91, 8.59], "Si109": [4.54, 2.71, 0.87], "Fe110": [2.47, 8.29, 10.66]}}, {"charge": "0", "unpaired_electrons": 4, "carriers": "on or beside the defect", "lowest_of_the_charges_tried_at_fermi_levels": "above 1.47 eV and below 1.72 eV", "formation_energy_in_r2scan_ev": 5.64, "bonds_of_the_added_Fe": "O at 1.70, O at 1.70, O at 1.81, O at 1.83 Å", "atoms_with_most_spin": [{"atom": "Fe110", "spin": 3.38}, {"atom": "O29", "spin": 0.18, "from_the_added_atom_angstrom": 1.8, "bonds": "Si at 1.63, Fe at 1.81 Å"}, {"atom": "O76", "spin": 0.18, "from_the_added_atom_angstrom": 1.7, "bonds": "Fe at 1.70, La at 2.44, La at 2.48 Å"}, {"atom": "O78", "spin": 0.1, "from_the_added_atom_angstrom": 1.7, "bonds": "Fe at 1.70, La at 2.40, La at 2.45 Å"}], "other_minima": [{"uncorrected_energy_over_this_in_hse06_ev": 0.22, "unpaired_electrons": 4}, {"uncorrected_energy_over_this_in_hse06_ev": 1.76, "unpaired_electrons": 4}], "unpaired_electrons_tried_in_either_method": [0, 2, 4], "starts": {"HSE06": 3, "r²SCAN": 12}, "largest_force_ev_per_angstrom": 0.032, "relaxed_positions_of_atoms_that_moved_over_0.15_angstrom": {"La5": [2.36, 5.36, 10.57], "O29": [0.48, 9.11, 11.64], "O44": [10.58, 5.64, 6.58], "O76": [1.71, 7.46, 9.41], "O78": [2.55, 7.42, 11.79], "O79": [3.18, 10.62, 7.31], "O83": [2.65, 10.04, 9.93], "Fe110": [1.92, 8.55, 10.69]}}, {"charge": "−1", "unpaired_electrons": 5, "carriers": "on or beside the defect", "lowest_of_the_charges_tried_at_fermi_levels": "above 1.72 eV and below 3.69 eV", "formation_energy_in_r2scan_ev": 7.1, "correction_included_in_hse06_ev": 0.07, "bonds_of_the_added_Fe": "O at 1.81, O at 1.82, O at 1.85, O at 1.89 Å", "atoms_with_most_spin": [{"atom": "Fe110", "spin": 4.13}, {"atom": "O76", "spin": 0.26, "from_the_added_atom_angstrom": 1.8, "bonds": "Fe at 1.81, La at 2.27, La at 2.37 Å"}, {"atom": "O78", "spin": 0.25, "from_the_added_atom_angstrom": 1.8, "bonds": "Fe at 1.82, La at 2.32, La at 2.35 Å"}, {"atom": "O29", "spin": 0.17, "from_the_added_atom_angstrom": 1.8, "bonds": "Si at 1.60, Fe at 1.85 Å"}], "unpaired_electrons_tried_in_either_method": [1, 3, 5], "starts": {"HSE06": 1, "r²SCAN": 18}, "largest_force_ev_per_angstrom": 0.052, "relaxed_positions_of_atoms_that_moved_over_0.15_angstrom": {"O29": [0.38, 9.14, 11.7], "O43": [10.77, 7.73, 1.92], "O55": [9.37, 2.07, 7.72], "O62": [10.89, 10.88, 2.48], "O67": [2.44, 0.67, 8.94], "O76": [1.5, 7.44, 9.48], "O78": [2.66, 7.48, 11.92], "O79": [3.21, 10.64, 7.31], "O83": [2.82, 10.07, 9.93], "Fe110": [1.89, 8.65, 10.76]}}, {"charge": "−2", "unpaired_electrons": 4, "carriers": "on or beside the defect", "lowest_of_the_charges_tried_at_fermi_levels": "above 3.69 eV and below 5.10 eV", "formation_energy_in_r2scan_ev": 10.13, "correction_included_in_hse06_ev": 0.35, "bonds_of_the_added_Fe": "O at 1.85, O at 1.91, O at 2.06, O at 2.13 Å", "atoms_with_most_spin": [{"atom": "Fe110", "spin": 3.65}, {"atom": "O78", "spin": 0.11, "from_the_added_atom_angstrom": 1.9, "bonds": "Fe at 1.85, La at 2.18, La at 2.43 Å"}, {"atom": "O29", "spin": 0.11, "from_the_added_atom_angstrom": 1.9, "bonds": "Si at 1.59, Fe at 1.91 Å"}], "other_minima": [{"uncorrected_energy_over_this_in_hse06_ev": 0.09, "unpaired_electrons": 4}], "unpaired_electrons_tried_in_either_method": [0, 2, 4], "starts": {"HSE06": 2, "r²SCAN": 23}, "largest_force_ev_per_angstrom": 0.047, "relaxed_positions_of_atoms_that_moved_over_0.15_angstrom": {"La1": [11.75, 1.68, 10.03], "La5": [2.5, 5.28, 10.81], "La8": [8.0, 1.86, 0.55], "La9": [6.89, 10.0, 1.78], "La10": [2.2, 8.76, 6.13], "La11": [8.14, 9.16, 9.75], "La12": [11.26, 7.63, 8.31], "La13": [4.27, 11.51, -0.32], "La14": [9.05, 5.59, 10.47], "La18": [7.62, 0.8, 5.99], "O21": [11.92, 5.75, 4.2], "O22": [1.21, 5.22, 8.76], "O23": [5.19, 5.94, 0.58], "O30": [3.59, 8.41, 3.05], "O32": [5.49, 1.37, 0.7], "O33": [7.86, 8.23, 3.02], "O38": [5.28, 3.74, 1.9], "O39": [1.02, 8.47, 4.21], "O42": [1.42, 4.19, 6.21], "O44": [10.63, 5.74, 6.67], "O45": [0.11, 11.58, 8.31], "O46": [10.08, 11.51, 6.52], "O52": [4.28, 7.84, 7.08], "O53": [1.42, 4.77, 1.49], "O55": [9.16, 2.18, 7.52], "O57": [4.14, 3.56, 11.11], "O59": [3.21, 3.6, 8.17], "O61": [7.1, 4.37, 11.5], "O65": [8.1, 10.06, 5.08], "O67": [2.22, 0.21, 9.07], "O68": [9.6, 3.07, 10.11], "O69": [7.27, 7.04, 10.69], "O72": [5.83, 12.05, 6.09], "O73": [5.84, 8.58, 0.24], "O74": [7.49, 11.36, 8.32], "O76": [1.85, 9.29, 8.67], "O78": [2.52, 7.25, 11.74], "O79": [3.66, 10.7, 7.35], "O80": [-0.03, 9.12, 6.84], "O82": [1.15, 6.74, 6.39], "O83": [3.83, 9.89, 10.04], "O84": [10.06, 9.9, 8.82], "O89": [0.72, 2.59, 8.05], "O90": [9.49, 7.77, 4.91], "Si95": [1.64, 3.92, 7.87], "Si97": [10.87, 10.77, 7.74], "Si98": [2.94, 10.49, 8.8], "Si103": [6.28, 4.84, 1.17], "Si104": [5.74, 7.4, 11.12], "Si107": [11.98, 5.9, 5.82], "Si109": [4.54, 2.62, 0.97], "Fe110": [2.17, 8.68, 10.61]}}, {"charge": "−3", "unpaired_electrons": 3, "carriers": "on or beside the defect", "lowest_of_the_charges_tried_at_fermi_levels": "above 5.10 eV", "formation_energy_in_r2scan_ev": 14.13, "correction_included_in_hse06_ev": 0.88, "bonds_of_the_added_Fe": "O at 1.88, O at 1.89, O at 2.00, La at 3.27 Å", "atoms_with_most_spin": [{"atom": "Fe110", "spin": 3.11}, {"atom": "La12", "spin": -0.12, "from_the_added_atom_angstrom": 3.3, "bonds": "O at 2.30, O at 2.44, O at 2.45, O at 2.52, O at 2.61, O at 2.67, O at 2.80, Fe at 3.27 Å"}], "other_minima": [{"uncorrected_energy_over_this_in_hse06_ev": 0.61, "unpaired_electrons": 5, "carriers": "some trapped elsewhere in the film"}], "unpaired_electrons_tried_in_either_method": [1, 3, 5], "starts": {"HSE06": 2, "r²SCAN": 25}, "largest_force_ev_per_angstrom": 0.014, "relaxed_positions_of_atoms_that_moved_over_0.15_angstrom": {"La1": [11.81, 1.63, 10.03], "La5": [2.46, 5.39, 10.72], "La6": [10.75, 9.99, 4.56], "La8": [7.99, 1.9, 0.51], "La9": [6.91, 10.0, 1.85], "La10": [2.23, 8.72, 6.1], "La11": [8.15, 9.18, 9.76], "La12": [11.31, 7.56, 8.34], "La15": [5.79, 9.83, 6.48], "La18": [7.63, 0.8, 5.97], "La19": [2.39, 3.86, 3.75], "La20": [3.78, 1.42, 6.72], "O21": [11.85, 5.71, 4.18], "O23": [5.16, 6.02, 0.62], "O25": [5.47, 12.94, 9.28], "O28": [5.83, 5.82, 7.98], "O29": [0.45, 9.1, 11.64], "O30": [3.58, 8.43, 2.95], "O32": [5.46, 1.41, 0.57], "O33": [7.81, 8.2, 3.03], "O39": [1.03, 8.47, 4.2], "O41": [9.1, 6.96, 8.57], "O43": [10.77, 7.74, 1.89], "O44": [10.6, 5.69, 6.66], "O45": [0.12, 11.56, 8.32], "O46": [10.07, 11.46, 6.55], "O51": [6.59, 8.37, 8.21], "O52": [4.32, 7.88, 7.1], "O53": [1.41, 4.79, 1.45], "O54": [5.6, 9.48, 3.97], "O55": [9.18, 2.2, 7.49], "O57": [4.12, 3.65, 11.05], "O61": [7.06, 4.42, 11.47], "O65": [8.09, 10.04, 5.06], "O67": [2.23, 0.0, 9.22], "O68": [9.62, 3.07, 10.09], "O69": [7.24, 7.15, 10.78], "O70": [3.36, 10.63, 4.46], "O72": [5.84, 12.03, 6.04], "O73": [5.71, 8.68, 0.27], "O74": [7.47, 11.35, 8.28], "O76": [2.11, 9.22, 8.68], "O78": [2.48, 7.3, 11.74], "O79": [3.47, 10.81, 7.12], "O80": [0.06, 9.11, 6.9], "O82": [1.12, 6.69, 6.35], "O83": [4.56, 10.13, 9.41], "O84": [10.09, 9.88, 8.85], "O87": [4.75, 7.25, 9.81], "O90": [9.44, 7.73, 4.94], "Si96": [8.03, 8.48, 4.63], "Si97": [10.89, 10.74, 7.77], "Si98": [3.16, 10.46, 8.69], "Si103": [6.24, 4.88, 1.15], "Si104": [5.7, 7.49, 11.15], "Si106": [8.65, 2.85, 8.82], "Si107": [11.94, 5.85, 5.79], "Si109": [4.51, 2.65, 0.88], "Fe110": [1.85, 8.44, 10.38]}}]}